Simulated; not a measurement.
{"material": "amorphous Ge₃₉Se₆₁", "family": "infrared chalcogenide glasses", "design": {"base": "Ge", "second": "Se", "second_percent": 61, "third": null, "third_percent": 0, "fourth": null, "fourth_percent": 0}, "nominal_atomic_percent": {"Ge": 39.0, "Se": 61.0}, "method": "One cell of this glass, which learned potentials quenched from the melt and DFT then relaxed. One cell's values scatter about the glass's. The melts were cooled under a load, which was chosen to bring six trial glasses near their measured densities. So fast a quench leaves more disorder than a real glass has, and the composition may really crystallise or unmix. VASP then calculated the cells in r²SCAN+rVV10 at one k-point, without spin. A cell counts as relaxed if no force is over 0.15 eV/Å. A learned potential proposes how the ions follow a strain or a field, and directions in which it slides are pinned. That can leave one cell's modulus a fifth too high. The moduli are Voigt's averages, an upper bound. Neighbours are counted within 0.4 Å of the sum of their covalent radii but not across four-membered rings, and their means are over the atoms. The mean bond length averages each kind of bond's median. The formation energy is from the elements' crystals and molecules, whose runs had their own cutoff and k-meshes, with no correction. The electrons' responses are plain r²SCAN's. The spectrum is of independent electrons on a finer mesh, with the empty bands raised by HSE06's shift. Tauc's line is fitted where α is 100,000 to 400,000 per cm. The index is at 1550 nm, from that spectrum alone. The index leaves out the defects' absorption, below the Tauc gap or under 0.25 eV in r²SCAN. A nearly gapless cell's index can be a fifth from the others'.", "check_against_measurements": {"summary": "Against measurements on chalcogenide films and glasses, this method's mean error, and its root-mean-square error in a change, were: density 3% low and 4% (32 cases, and 1 with no value); Young's modulus 14% low and 20% (32 cases); index 7% high and 11% (18 cases); dielectric constant κ 4% high and 24% (8 cases, and 2 with no value); Tauc gap 22% low and 29% (27 cases). Over amorphous materials of all sorts, they were 1% high and 2% for 50 bond lengths, and 1% high and 13% for 53 coordination numbers. Between like materials the Tauc gap did no better than predicting no change. There were too few cases to judge dielectric constant κ. No formation energy or thermal conductivity was compared.", "properties": {"density": {"bar": "met", "least_change_taken_as_resolved": "10%"}, "Young's modulus": {"bar": "missed, with an error in a change of 20%, against a bar of 13% and 44% for predicting no change", "least_change_taken_as_resolved": "22%"}, "refractive index": {"bar": "missed, with an error in a change of 11%, against a bar of 3.5% and 22% for predicting no change", "least_change_taken_as_resolved": "13%"}, "mean bond length": {"bar": "missed, with an error in a change of 2.7% among films, against a bar of 2% and 22% for predicting no change", "least_change_taken_as_resolved": "4%"}, "mean coordination number": {"bar": "missed, with an error in a change of 13% (15% among films), against a bar of 10% and 69% for predicting no change", "least_change_taken_as_resolved": "17%"}}, "failed": {"Tauc gap, between like materials": "an error in a change of 29%, against a bar of 9% and 24% for predicting no change"}}, "atoms_in_the_cell": {"Ge": 39, "Se": 61}, "density_g_per_cm3": 4.495, "youngs_modulus_gpa": 25.379, "mean_coordination": 2.76, "mean_bond_length_angstrom": 2.403, "formation_energy_ev_per_atom": -0.188, "static_dielectric_constant": 11.771, "refractive_index": 2.803, "tauc_gap_ev": 1.328, "bulk_modulus_gpa": 18.977, "shear_modulus_gpa": 9.936, "electronic_dielectric_constant": 7.545, "hse06_gap_between_levels_at_gamma_ev": 1.026, "failures": [], "structure_from_the_learned_potential": {"cubic_cell_side_angstrom": 14.048, "positions_angstrom": {"Ge": [[8.92, 0.165, 6.363], [0.988, 3.765, 6.418], [4.128, 3.555, 0.057], [13.797, 11.981, 4.572], [5.15, 5.494, 8.221], [5.765, 11.351, 11.564], [11.949, 2.706, 0.21], [5.333, 0.526, 5.921], [5.643, 8.193, 6.321], [9.277, 8.764, 3.153], [12.454, 9.621, 7.077], [5.978, 8.223, 10.126], [5.902, 9.283, 3.051], [0.756, 3.456, 12.9], [6.228, 0.82, 13.329], [4.888, 0.133, 10.046], [10.429, 5.509, 9.923], [1.772, 10.778, 7.213], [13.341, 13.104, 9.906], [4.466, 3.297, 7.222], [10.655, 5.555, 2.234], [7.631, 3.878, 0.824], [13.955, 5.974, 1.293], [13.36, 3.449, 9.548], [3.52, 11.942, 4.231], [9.618, 9.132, 9.155], [3.318, 11.436, 11.596], [1.394, 8.677, 13.044], [11.942, 3.377, 5.737], [12.531, 10.845, 13.038], [0.409, 3.951, 2.808], [11.388, 12.69, 1.959], [3.495, 8.212, 9.936], [7.779, 0.085, 3.063], [3.872, 6.996, 1.169], [9.841, 2.761, 8.886], [9.985, 12.119, 9.091], [6.91, 6.25, 3.589], [9.8, 13.327, 12.579]], "Se": [[3.586, 0.281, 4.341], [12.796, 5.709, 9.735], [10.657, 12.763, 6.793], [11.663, 0.077, 0.077], [13.52, 5.435, 13.05], [8.235, 1.092, 8.483], [4.145, 7.791, 3.587], [11.06, 13.969, 10.488], [0.563, 12.748, 6.701], [3.871, 0.818, 7.934], [9.488, 6.334, 4.133], [0.004, 12.42, 12.132], [7.058, 9.17, 8.279], [2.146, 10.261, 9.753], [6.631, 5.938, 6.398], [8.263, 1.601, 0.294], [9.834, 3.519, 11.124], [13.248, 8.713, 12.231], [9.308, 1.502, 4.493], [7.347, 8.211, 1.497], [2.572, 7.028, 11.775], [10.259, 10.886, 12.51], [6.946, 12.867, 5.824], [5.156, 11.482, 2.542], [13.473, 5.408, 5.92], [6.317, 2.652, 5.874], [11.764, 3.49, 2.71], [10.767, 8.0, 7.248], [9.657, 7.431, 10.973], [2.938, 3.533, 12.037], [2.906, 13.74, 11.313], [12.238, 10.793, 9.213], [3.986, 11.0, 6.399], [0.401, 2.213, 0.861], [9.139, 12.151, 2.402], [3.106, 4.042, 5.423], [9.548, 4.85, 7.807], [6.048, 4.709, 13.335], [3.192, 6.899, 7.972], [6.154, 1.813, 11.151], [12.06, 7.361, 1.769], [6.252, 5.875, 10.284], [13.498, 2.065, 11.479], [12.662, 10.749, 1.394], [0.656, 8.708, 6.987], [12.031, 2.067, 8.105], [6.763, 9.27, 12.086], [1.511, 3.413, 8.73], [1.541, 11.208, 3.188], [6.539, 12.51, 13.486], [9.426, 5.306, 0.217], [7.443, 9.428, 4.877], [14.013, 1.914, 5.414], [6.809, 3.833, 2.965], [4.441, 1.309, 0.741], [1.437, 7.896, 1.28], [2.625, 10.599, 13.694], [12.629, 13.832, 3.641], [12.176, 10.254, 4.796], [6.173, 12.286, 9.421], [3.159, 4.68, 1.877]]}}, "structure_relaxed_by_dft": {"cubic_cell_side_angstrom": 14.138, "positions_angstrom": {"Ge": [[8.956, 0.139, 6.506], [0.933, 4.085, 6.358], [4.208, 3.597, 0.005], [13.863, 12.036, 4.677], [5.188, 5.579, 7.944], [5.856, 11.349, 11.759], [12.067, 2.692, 0.15], [5.238, 0.508, 6.189], [5.922, 8.389, 6.269], [9.353, 8.847, 3.007], [12.471, 9.714, 7.237], [6.044, 8.323, 10.09], [5.974, 9.412, 3.009], [0.824, 3.456, 12.857], [6.29, 0.8, 13.362], [4.935, 0.004, 10.113], [10.398, 5.481, 10.021], [1.762, 10.806, 7.295], [13.403, 13.193, 10.016], [4.06, 3.431, 7.287], [10.726, 5.53, 2.2], [7.683, 3.84, 0.832], [14.086, 5.917, 1.191], [13.383, 3.498, 9.502], [3.465, 12.01, 4.308], [9.748, 9.18, 9.395], [3.41, 11.466, 11.708], [1.459, 8.665, 13.09], [12.01, 3.366, 5.676], [12.644, 10.938, 13.161], [0.4, 3.904, 2.757], [11.467, 12.812, 2.074], [3.589, 8.351, 9.88], [7.773, 0.023, 3.339], [3.965, 7.02, 1.192], [9.869, 2.727, 8.949], [9.973, 12.227, 9.307], [6.94, 6.082, 3.576], [9.9, 13.407, 12.75]], "Se": [[3.566, 0.24, 4.508], [12.743, 5.737, 9.714], [10.681, 12.821, 6.99], [11.81, 0.08, 0.158], [13.727, 5.458, 12.996], [8.242, 1.058, 8.598], [4.184, 7.944, 3.576], [11.159, 14.079, 10.674], [0.546, 12.788, 6.813], [3.764, 0.249, 8.083], [9.517, 6.353, 4.063], [0.039, 12.474, 12.229], [7.259, 9.253, 8.3], [2.147, 10.348, 9.869], [6.941, 6.155, 6.246], [8.348, 1.613, 0.157], [9.888, 3.452, 11.202], [13.355, 8.786, 12.381], [9.373, 1.482, 4.662], [7.43, 8.566, 1.36], [2.655, 7.107, 11.719], [10.366, 10.949, 12.608], [6.963, 12.99, 5.867], [5.15, 11.638, 2.656], [13.287, 5.529, 5.917], [6.049, 2.685, 6.036], [11.858, 3.451, 2.66], [10.784, 8.097, 7.37], [9.675, 7.385, 11.131], [3.033, 3.526, 12.063], [3.046, 13.782, 11.549], [12.229, 10.865, 9.37], [3.908, 10.765, 6.327], [0.453, 2.245, 0.766], [9.213, 12.267, 2.47], [2.993, 4.718, 5.434], [9.471, 4.819, 7.913], [6.13, 4.796, 13.447], [3.347, 7.224, 7.803], [6.172, 1.762, 11.177], [12.193, 7.298, 1.721], [6.222, 5.964, 10.094], [13.647, 2.085, 11.428], [12.681, 10.835, 1.428], [0.573, 8.771, 7.223], [12.051, 2.045, 8.116], [6.845, 9.245, 12.137], [1.433, 3.548, 8.668], [1.482, 11.351, 3.209], [6.619, 12.575, 13.66], [9.494, 5.264, 0.195], [7.629, 9.627, 4.756], [0.061, 2.102, 5.39], [7.009, 3.63, 3.036], [4.551, 1.36, 0.731], [1.489, 7.86, 1.249], [2.667, 10.587, 13.782], [12.677, 13.916, 3.815], [12.246, 10.309, 4.936], [6.352, 12.287, 9.656], [3.249, 4.664, 1.873]]}}, "run_times": ["melt and quench on a learned NEP in LAMMPS, and an anneal on PET-MAD-S 1.6, 6 runs (100 atoms): 710 to 750 s each on 4 vCPUs (Intel Xeon).", "r²SCAN+rVV10 relaxation in VASP, 6 runs (100 atoms): 349 to 3,459 s each on 16 vCPUs (AMD EPYC, Intel Xeon).", "r²SCAN response to a field in VASP, 4 runs (100 atoms): 1,932 to 2,663 s each on 16 vCPUs (AMD EPYC).", "r²SCAN+rVV10 force constants in VASP, 4 runs (100 atoms): 472 to 861 s each on 16 vCPUs (AMD EPYC, Intel Xeon).", "r²SCAN+rVV10 elastic constants in VASP, 6 runs (100 atoms): 705 to 1,176 s each on 16 vCPUs (AMD EPYC, Intel Xeon).", "HSE06 levels in VASP, 4 runs (100 atoms): 139 to 193 s each on 16 vCPUs (AMD EPYC, Intel Xeon).", "r²SCAN optical spectrum in VASP, 4 runs (100 atoms): 333 to 849 s each on 16 vCPUs (AMD EPYC, Intel Xeon)."]}